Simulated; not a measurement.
{"formula": "Co3Ni12Rh", "space_group": "P4/mmm", "property": "plasma frequency and Fermi velocity", "method": {"name": "r²SCAN", "program": "The DFT code and BoltzTraP2 26.3.1", "known_error": "In our tests on 28 metals, its plasma frequencies missed the measured ones by 13% in the median and were mostly too high, most of all in the magnets Fe and FeSn, at 1.7 and 2.6 times the measured."}, "notes": ["BoltzTraP2 interpolated the bands from 5103 irreducible k-points. The sums over the Fermi surface are at 300 K, without spin–orbit coupling. The plasma frequency is Drude's, unscreened. All electrons are taken to have one mean free path λ, which isn't calculated. Correlations that make electrons heavier are left out.", "These are the figures of the magnetic order that is given, and can change much with that order.", "The remaining notes are on the crystal's structure and ground state.", "r²SCAN puts the magnetic metals Cr, Fe and Co too low in energy beside many of their compounds, so one that has been made can seem unstable, most of all where that element is among its competing phases.", "r²SCAN can give a metal moments that are too large, or that the real one lacks, and can choose the wrong order."], "caution": "The crystal's structure or ground state is in some doubt; see the notes after the results.", "values": {"plasma_frequency_eV": 5.56, "rms_fermi_velocity_1e5_m_per_s": 3.54, "resistivity_times_mean_free_path_1e-16_ohm_m2": 7.57, "lowest_plasma_frequency_eV": 5.4, "highest_plasma_frequency_eV": 5.64, "resistivity_times_mean_free_path_along_best_axis_1e-16_ohm_m2": 7.37, "resistivity_times_mean_free_path_along_worst_axis_1e-16_ohm_m2": 8.03, "spin_polarisation_of_current_percent": 47}, "structure": {"cell": {"a": 3.553, "c": 13.769}, "sites": [["Co", "1a", 0, 0, 0], ["Co", "2g", 0, 0, 0.2456], ["Ni", "1c", 0.5, 0.5, 0], ["Ni", "1d", 0.5, 0.5, 0.5], ["Ni", "2h", 0.5, 0.5, 0.2459], ["Ni", "4i", 0, 0.5, 0.1229], ["Ni", "4i", 0, 0.5, 0.368], ["Rh", "1b", 0, 0, 0.5]], "relaxed_in": "r²SCAN", "starting_structure": "a calculated one from the Alexandria database"}, "ground_state": {"method": "r²SCAN", "program": "dft", "energy_above_hull_meV_per_atom": 23, "magnetic_order": "ferromagnetic"}, "notes_on_the_results": {"notes": ["The plasma frequency is 5.64 eV in the ab plane and 5.40 along c, with a root mean square of 5.56.", "The resistivity times λ is 7.37 × 10⁻¹⁶ Ω m² in the ab plane and 8.03 along c, with a harmonic mean of 7.57.", "The mean plasma frequency is 4.76 eV for the majority spin and 2.87 eV for the minority spin, which add in squares. In these sums the two spins have 0.16 and 0.87 states per eV and atom, with root-mean-square velocities of 7.68 and 1.99 × 10⁵ m/s. With one relaxation time, the current's spin polarisation is 47%, in favour of the majority spin.", "The remaining notes are on the crystal's structure and ground state.", "The ground state leaves out spin–orbit coupling, which is strong on Rh, and can change or remove the moments, and with them the order and any gap."]}, "run_times": {"this_property": ["r²SCAN single point with band energies, 49 runs (16 atoms, 1,352 k-points, spin-polarised): from 38 s (bands at 60 k-points) to 3.1 min (bands at 232 k-points) on 16 vCPUs, summing to 90 min.", "BoltzTraP2, band interpolation and Boltzmann transport, 5 runs (16 atoms, 40 bands): from 42 s (60 irreducible k-points) to 64 s (1,890 irreducible k-points) on 4 vCPUs (AMD EPYC), summing to 4.3 min.", "BoltzTraP2, band interpolation and Boltzmann transport (16 atoms, 40 bands, 5,103 irreducible k-points): 3.2 min on 32 vCPUs (Intel Xeon).", "Together these used 26 vCPU-hours."]}}